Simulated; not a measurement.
{"formula": "LuMn6Ge6", "space_group": "P6/mmm", "property": "plasma frequency and Fermi velocity", "method": {"name": "r²SCAN", "program": "The DFT code and BoltzTraP2 26.3.1", "known_error": "In our tests on 28 metals, its plasma frequencies missed the measured ones by 13% in the median and were mostly too high, most of all in the magnets Fe and FeSn, at 1.7 and 2.6 times the measured."}, "notes": ["BoltzTraP2 interpolated the bands from 325 irreducible k-points. The sums over the Fermi surface are at 300 K, without spin–orbit coupling. The plasma frequency is Drude's, unscreened. All electrons are taken to have one mean free path λ, which isn't calculated. Correlations that make electrons heavier are left out.", "These are the figures of the magnetic order that is given, and can change much with that order.", "The remaining notes are on the crystal's structure and ground state.", "r²SCAN can give a metal moments that are too large, or that the real one lacks, and can choose the wrong order."], "values": {"plasma_frequency_eV": 2.06, "rms_fermi_velocity_1e5_m_per_s": 3.26, "resistivity_times_mean_free_path_1e-16_ohm_m2": 39.4, "lowest_plasma_frequency_eV": 1.26, "highest_plasma_frequency_eV": 2.36, "resistivity_times_mean_free_path_along_best_axis_1e-16_ohm_m2": 30.6, "resistivity_times_mean_free_path_along_worst_axis_1e-16_ohm_m2": 93.4}, "structure": {"cell": {"a": 5.153, "c": 8.113}, "sites": [["Lu", "1a", 0, 0, 0], ["Mn", "6i", 0.5, 0, 0.2507], ["Ge", "2c", "1/3", "2/3", 0], ["Ge", "2d", "1/3", "2/3", 0.5], ["Ge", "2e", 0, 0, 0.3425]], "relaxed_in": "r²SCAN", "starting_structure": "a measured one from the Crystallography Open Database"}, "ground_state": {"method": "r²SCAN", "program": "dft", "energy_above_hull_meV_per_atom": 2, "magnetic_order": "antiferromagnetic"}, "notes_on_the_results": {"notes": ["The plasma frequency is 2.36 eV in the ab plane and 1.26 along c, with a root mean square of 2.06. On their own k-mesh, these sums have 0.22 states per eV and atom at the Fermi level.", "The resistivity times λ is 30.6 × 10⁻¹⁶ Ω m² in the ab plane and 93.4 along c, with a harmonic mean of 39.4."]}, "run_times": {"this_property": ["r²SCAN single point with band energies, 11 runs (26 atoms, 300 k-points, spin-polarised): from 37 s (bands at 24 k-points) to 2.9 min (bands at 162 k-points) on 16 vCPUs (AMD EPYC), summing to 18 min.", "BoltzTraP2, band interpolation and Boltzmann transport, 4 runs (26 atoms): from 4 s (18 bands, 24 irreducible k-points) to 5 s (18 bands, 325 irreducible k-points) on 4 vCPUs (AMD EPYC), summing to 18 s.", "Together these used 4.7 vCPU-hours."]}}